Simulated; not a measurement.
{"formula": "BaGa2I8", "space_group": "C2/m", "property": "relaxed structure and formation energy", "method": {"name": "r²SCAN+rVV10", "program": "our DFT code", "known_error": "On crystals of molecules or chains in our tests, it missed measured formation enthalpies by 0.07 eV per atom and volumes by 3% on average. Its competing phases and elements may have used any of our builds. Put on one zero, their energies agreed within 0.13 meV per atom in nine of ten, but about one magnetic run in fifty ended in another state."}, "notes": ["The values with spin–orbit coupling rest on a further run, with no atom moved. All the others leave it out. In our tests on six compounds, our DFT code and VASP differed by 0.01 eV per atom on average in the coupling's effect on the formation energy.", "The hull is built from a list of measured and predicted phases of these elements, in the same method. Most of those were relaxed by a learned potential and then loosely by DFT, which in a few left the potential's cell as it was.", "A label such as I1 counts that element's sites, in the structure's order.", "The formation energy is relative to bcc Ba, α-Ga and solid I₂.", "The gap of a halide in r²SCAN+rVV10 is typically 25 to 35% too narrow, by our tests.", "With spin–orbit coupling a gap in r²SCAN+rVV10 is usually too narrow, so it needn't be nearer the real one than the gap without."], "caution": "Some of these results are doubtful; see the notes after them.", "structure": {"cell": {"a": 14.534, "b": 8.208, "c": 8.427, "beta": 107.69}, "sites": [["Ba", "2a", 0, 0, 0], ["Ga", "4i", 0.1994, 0, 0.6873], ["I", "4i", 0.1816, 0, 0.3734], ["I", "4i", 0.3827, 0, 0.8155], ["I", "8j", 0.1165, 0.2464, 0.771]], "relaxed_in": "r²SCAN+rVV10", "before_relaxation": {"source": "a calculated one from the Open Quantum Materials Database", "space_group": "C2/m", "cell": {"a": 14.863, "b": 11.587, "c": 7.446, "beta": 101.7}, "sites": [["Ba", "2a", 0, 0, 0], ["Ga", "4i", 0.2072, 0, 0.6743], ["I", "4i", 0.2091, 0, 0.3244], ["I", "4i", 0.3727, 0, 0.8514], ["I", "8j", 0.1183, 0.1821, 0.7528]]}}, "values": {"formation_energy_eV_per_atom": -0.94, "energy_above_hull_meV_per_atom": 38, "cohesive_energy_eV_per_atom": 2.75, "band_gap_eV": 2.33, "gap_is_direct": false, "least_direct_gap_eV": 2.39, "density_g_per_cm3": 4.48, "volume_Å3_per_atom": 43.53, "magnetic_order": "none", "formation_energy_with_spin_orbit_eV_per_atom": -0.926, "band_gap_with_spin_orbit_eV": 2.08, "least_direct_gap_with_spin_orbit_eV": 2.14, "dimensions_of_bonding": 1, "is_polar": false, "nearest_neighbours_Å": {"Ga–I": 2.55, "Ba–I": 3.44}, "neighbours": {"Ba": "6 I (2 at 3.44 and 4 at 3.56 Å) [BaI₆ octahedron, angles 69 to 111°]", "Ga": "4 I (1 at 2.55, 2 at 2.56 and 1 at 2.58 Å) [GaI₄ tetrahedron, angles 102 to 114°]", "I1": "1 Ga at 2.58 Å and 1 Ba at 3.44 Å", "I2": "1 Ga at 2.55 Å", "I3": "1 Ga at 2.56 Å and 1 Ba at 3.56 Å"}, "lowest_mixture_of_other_formulas": [{"formula": "GaI3", "space_group": "P2_1/c", "share_of_atoms": 0.727, "formation_energy_eV_per_atom": -0.543, "structure_is_from": "the Materials Project"}, {"formula": "BaI2", "space_group": "Pnma", "share_of_atoms": 0.273, "formation_energy_eV_per_atom": -2.096, "structure_is_from": "the Materials Project"}], "energy_above_that_mixture_meV_per_atom": 26}, "notes_on_the_results": {"notes": ["DFT reaches this structure both by itself and after a learned potential has taken the relaxation's first steps. No distortion of lower symmetry was looked for, except any that an order of spins or orbitals brings, so the crystal may be unstable against one.", "The crystal's relaxation moved far from the starting structure.", "Through its 6 I, Ba shares edges with 2 Ga, and corners with 2 Ga. Through its 4 I, Ga shares an edge with 1 Ba, and a corner with 1 Ba.", "The strongest bonds, judged by their lengths, form chains, and the shortest contact between those is I–I at 3.85 Å.", "The crystal lies 38 meV per atom above another structure of this formula, one built by analogy with a form of BaAl₂Cl₈, in space group P2/c. That structure has a formation energy of −0.978 eV per atom and 43.8 Å³ per atom, and is listed with 22 atoms in its primitive cell. On its own mesh of k-points, that structure's gap is 2.6 eV in r²SCAN+rVV10.", "No moments survive from a start with parallel spins.", "The band gap is indirect, from a point near k = (0.12, 0, 0.05) to the zone-boundary point k = (0, 0, 0.5). The least direct gap lies at Γ. Here k is in the reciprocal axes of the conventional cell."]}, "run_times": {"relaxation_and_ground_state": ["The learned potential PET-MAD, first guess at the structure, which DFT may not use (11 atoms): 11 s on 4 vCPUs (Intel Xeon).", "Our DFT code, r²SCAN+rVV10 single point, 3 runs (11 atoms): from 10 s (18 k-points) to 40 s (24 k-points, spin-polarised) on 4 vCPUs (Intel Xeon), summing to 78 s.", "Our DFT code, r²SCAN+rVV10 relaxation, 4 runs (11 atoms): from 27 s (96 k-points, 2 steps) to 37 s (24 k-points, 11 steps) on 4 vCPUs (Intel Xeon), summing to 2.1 min.", "Our DFT code, r²SCAN+rVV10 relaxation (11 atoms, 12 k-points, 11 steps): 15 s on 16 vCPUs (Intel Xeon Platinum 8259CL).", "Our DFT code, r²SCAN+rVV10 single point with band energies, 2 runs (11 atoms, 3×3×3 k-mesh): 29 s (bands at 21 k-points) and 99 s (bands at 64 k-points) on 4 vCPUs (AMD EPYC).", "Our DFT code, r²SCAN+rVV10 single point with band energies (11 atoms, 3×3×3 k-mesh, bands at 30 k-points): 10 s on 16 vCPUs (AMD EPYC).", "Our DFT code, r²SCAN+rVV10+SOC single point with band energies (11 atoms, 18 k-points, bands at 11 k-points): 62 s on 4 vCPUs (AMD EPYC).", "Our DFT code, r²SCAN+rVV10+SOC single point with band energies (11 atoms, 18 k-points, with a search for the band edges over many further k-points): 3 s on one H100 GPU.", "Together these used 34 vCPU-minutes and 3 s of an H100."]}}